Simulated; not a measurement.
{"formula": "ZnHfF6", "space_group": "R-3", "property": "spin–orbit splittings at the band edges", "method": {"name": "r²SCAN with spin–orbit coupling", "program": "dft", "known_error": "In our tests on 11 semiconductors with no atom heavier than tellurium, r²SCAN's split-off energies were typically 5% under the measured ones (in Carrier and Wei, arXiv:cond-mat/0403409), while its gaps are usually too narrow, and its spin splittings have had only one test against measurement (Sakano et al., arXiv:1205.3005)."}, "notes": ["The bands, and so the gap, were made self-consistent with spin–orbit coupling, with no atom moved.", "The crystal has an inversion, which with time reversal keeps every level twofold, so no band's spins are split.", "Coordinates of k are in the reciprocal axes of the conventional cell.", "The remaining notes are on the crystal's structure and ground state.", "The gap of a halide in r²SCAN is typically 25 to 35% too narrow, by our tests."], "values": {"r²SCAN_gap_without_the_coupling_eV": 6.89, "r²SCAN_gap_with_the_coupling_eV": 6.87, "valence_top_at": "zone-boundary point k = (0.5, 0, 0.5)", "conduction_bottom_at": "Γ", "valence_spin_splitting_meV": 0, "valence_spin_splitting_coefficient_α_eV_Å": 0, "conduction_spin_splitting_meV": 0, "conduction_spin_splitting_coefficient_α_eV_Å": 0}, "structure": {"cell": {"a": 5.357, "c": 13.991}, "sites": [["Zn", "3a", 0, 0, 0], ["Hf", "3b", 0, 0, 0.5], ["F", "18f", 0.0008, 0.3999, 0.2495]], "relaxed_in": "r²SCAN", "starting_structure": "a calculated one, made by putting other elements into a structure from the Materials Project or the Crystallography Open Database and relaxing it with the learned potential PET-OMat"}, "ground_state": {"method": "r²SCAN", "program": "dft", "energy_above_hull_meV_per_atom": 10, "magnetic_order": "none"}, "notes_on_the_results": {"notes": ["Without the coupling, neither edge is a threefold level that lies clear of the other bands, so no split-off energy is given."]}, "run_times": {"this_property": ["r²SCAN+SOC single point with band energies (8 atoms, 98 k-points, with a search for the band edges over many further k-points): 7 s on 16 vCPUs (AMD EPYC)."]}}